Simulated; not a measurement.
{"formula": "Sr4Nb2O9", "space_group": "C2/c", "property": "spin–orbit splittings at the band edges", "method": {"name": "r²SCAN with spin–orbit coupling", "program": "dft", "known_error": "In our tests on 11 semiconductors with no atom heavier than tellurium, r²SCAN's split-off energies were typically 5% under the measured ones (in Carrier and Wei, arXiv:cond-mat/0403409), while its gaps are usually too narrow, and its spin splittings have had only one test against measurement (Sakano et al., arXiv:1205.3005)."}, "notes": ["The bands, and so the gap, were made self-consistent with spin–orbit coupling, with no atom moved.", "The crystal has an inversion, which with time reversal keeps every level twofold, so no band's spins are split.", "Coordinates of k are in the reciprocal axes of the conventional cell.", "The remaining notes are on the crystal's structure and ground state.", "In a wide-gap oxide of Ti, V, Nb, Ta, Mo or W, the gap in r²SCAN is typically 0 to 15% below the measured edge of absorption, by our tests."], "caution": "The crystal's structure or ground state is in some doubt; see the notes after the results.", "values": {"r²SCAN_gap_without_the_coupling_eV": 3.51, "r²SCAN_gap_with_the_coupling_eV": 3.51, "valence_top_at": "Γ", "conduction_bottom_at": "zone-boundary point k = (0, 1, 0)", "valence_spin_splitting_meV": 0, "valence_spin_splitting_coefficient_α_eV_Å": 0, "conduction_spin_splitting_meV": 0, "conduction_spin_splitting_coefficient_α_eV_Å": 0}, "structure": {"cell": {"a": 10.107, "b": 17.752, "c": 10.189, "beta": 109.99}, "sites": [["Sr", "4e", 0, 0.2432, 0.25], ["Sr", "4e", 0, 0.6121, 0.25], ["Sr", "8f", 0.1204, 0.2252, 0.6251], ["Sr", "8f", 0.1161, 0.4268, 0.1298], ["Sr", "8f", 0.1297, 0.0769, 0.1234], ["Nb", "4c", 0.25, 0.25, 0], ["Nb", "4e", 0, 0.9227, 0.25], ["Nb", "8f", 0.2476, 0.4216, 0.4981], ["O", "8f", 0.0821, 0.3128, 0.9738], ["O", "8f", 0.0972, 0.0048, 0.8924], ["O", "8f", 0.0979, 0.1476, 0.4162], ["O", "8f", 0.1133, 0.1655, 0.8788], ["O", "8f", 0.1357, 0.3482, 0.3751], ["O", "8f", 0.1417, 0.4913, 0.8977], ["O", "8f", 0.149, 0.075, 0.6669], ["O", "8f", 0.167, 0.4297, 0.6362], ["O", "8f", 0.2302, 0.2074, 0.1717]], "relaxed_in": "r²SCAN", "starting_structure": "a calculated one from the Alexandria database"}, "ground_state": {"method": "r²SCAN", "program": "dft", "energy_above_hull_meV_per_atom": 8, "magnetic_order": "none"}, "notes_on_the_results": {"notes": ["Without the coupling, neither edge is a threefold level that lies clear of the other bands, so no split-off energy is given.", "The remaining notes are on the crystal's structure and ground state.", "The crystal lies 8 meV per atom above another structure of this formula, one from the Materials Project in space group P6_3/m."]}, "run_times": {"this_property": ["r²SCAN+SOC single point with band energies (60 atoms, 18 k-points, with a search for the band edges over many further k-points): 99 s on 16 vCPUs (Intel Xeon)."]}}